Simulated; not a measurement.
{"fragment": "AlH(CH3)2", "formula": "AlC2H7", "covered_by": "CH3*, 5 in the cell, or 5.3 a nm²", "face": "NiAl(110)", "about": "Part of a network of reactions for the thermal atomic layer deposition of NiAl on itself. The slab was cut from the crystal at rev-vdW-DF2's lattice (a = 2.881 Å), and is 6.2 Å thick, with its lowest 50% of atoms held and Al and Ni outermost. In rev-vdW-DF2 it had the lowest surface energy of 8 endings of 5 low-index faces that aren't polar, each in its smallest cell, at chemical potentials midway between those of the film's equilibria with its two neighbouring solids. In rev-vdW-DF2's tests of this slab with Cl, CO and an adatom, a finer k-mesh than the energies' moved an energy of adsorption by up to 0.02 eV (1.2%), a wider cell (where the site was the same) by 0.01 eV (1.1%), and more held layers by 0.04 eV (2.9%), where the percentages are of those energies' mean size.", "method": "Plane-wave PAW DFT in our DFT code. rev-vdW-DF2 made the structures and vibrations, from starts that learned potentials proposed, and r²SCAN+rVV10, optB88-vdW and RPBE are single points on those structures. optB88-vdW is close kin to rev-vdW-DF2, so their agreement shows little. RPBE has no dispersion, so it binds large fragments too weakly, to the slab and to each other. A star marks what is adsorbed. Energies are electronic, with no zero-point energy unless they say so. PET-MAD ran with D3 dispersion. The slab is Al32Ni32, with its lowest 32 atoms held, in a cell of 0.94 nm² by 25 Å, with a dipole correction. Its k-mesh is 2×2 shifted for structures and 3×3 for energies, which are extrapolated from a Gaussian smearing of 0.2 eV. Each energy had a search for lower electronic states. rev-vdW-DF2's also tested for a magnet, and the other methods have spin only where it found one. In a bond or a structure the slab's atoms are marked (s) and the layer's (l), and z is from the slab's highest atom under the layer alone. Atoms count as bonded within 1.22 times the sum of their covalent radii plus 0.1 Å, and hollows of different stacking aren't told apart. Wavenumbers are with the slab held still, so by the reduced mass the stretch of a bond to one of its atoms is too low, by up to about half where that atom is much the lighter. The layer is held still too, so the stretch of a heavy atom's bond to one of its light atoms can be several times too low. The layer's copies are spectators, and whatever the equation names is added to them. Every structure has that same count, which stay whole on the slab but are arranged anew, and its energy is taken against the layer alone, as its own search arranged it, which needn't be the lowest way. What is added can squeeze the spectators into the rest of a small cell, which can cost more than on a wide face at this coverage. Only a metal atom that is added, bare or in a complex, may bond to spectators, and not if one of its ligands is their like. Any other bond to one counts as another species, and so as another step. Whether such a layer would form, or last at a process's temperature, isn't tested here.", "the_layer_alone_in_rev-vdW-DF2": {"copies_by_their_bonds": {"C to 1 Al and 2 Ni": 2, "C to 1 Al": 2, "C to 1 Al and 1 Ni": 1}}, "known_errors": ["Against 9 binding energies of H, O and small molecules on Ru, Rh and Ir, derived from measurements, the mean absolute error was 0.33 eV (29% of the mean size) in rev-vdW-DF2, 0.49 (43%) in r²SCAN+rVV10, 0.33 (29%) in optB88-vdW and 0.29 (25%) in RPBE. In rev-vdW-DF2, all of them were too strong. RPBE's error is mostly that of NH₃ and two alkanes, which it binds too weakly or not at all. In rev-vdW-DF2, 7 differences between them of over 0.2 eV (0.61 on average) were 25% off, and 100% had the right sign. So rev-vdW-DF2 missed our pass mark (0.2 eV and 25%, with differences under 50% off and 85% right in sign). Trends between faces are barely tested. No measured case had a halogen, a precursor or a large ligand, or was on Mo or a compound.", "In all 26 whole reactions that were checked against tabulated enthalpies (of metal halides, carbonyls and RuO₄), all four methods put the way from the gaseous precursor to the film too far uphill, by a mean 1.6 to 1.9 eV a molecule (47% to 57% of the mean size). Their spread doesn't show this error, and how it's shared among the steps is unknown.", "That check is of clean faces. Among spectators only two values were checked, water's binding among O on Ru and CO's barrier to burning among O on Rh (with 0.44 of a layer, against the measured 0.5), and the mean absolute error was 0.18 eV (20% of the mean size) in rev-vdW-DF2, 0.33 (37%) in r²SCAN+rVV10, 0.18 (21%) in optB88-vdW and 0.27 (30%) in RPBE. These are too few for a pass.", "A lower arrangement may exist. A fragment that is no step's reactant has seldom had such a start.", "Of 161 random states and tops on covered faces, a search twice as long from another seed found one lower by over 0.1 eV for 29 (18%), by 1.12 eV at most, and only a higher one for 25. It found one for 1 of the 2 that had none.", "In 14 random cases with no spin in the narrower cells, VASP's r²SCAN+rVV10 gave the saddles' heights over their two ends within 0.008 eV of this program's on average (1.0% of their mean size), and 0.04 eV at worst."], "search": "The learned potential PET-MAD relaxed 56 starts, and then 32 changes to the lowest. The starts brought the free molecule down onto the layer or into a hole in it, or took its poses from the clean face, so a lower form may lie behind a barrier. Some were set aside, as it bonded to a spectator (5 starts); a spectator rose out of contact with the slab (1 start). Another learned potential relaxed the lowest again. DFT relaxed 5 of the proposed structures.", "reaction": "AlH(CH3)2(g) → AlH(CH3)2*", "its_energy_eV": {"covered": {"rev-vdW-DF2": -1.96, "r²SCAN+rVV10": -2.27, "optB88-vdW": -1.94, "RPBE": -0.91, "range": "1.36 eV, 77% of their mean size (0.33 eV without RPBE)", "signs": "agree"}, "clean": {"rev-vdW-DF2": -1.78, "r²SCAN+rVV10": -2.09, "optB88-vdW": -1.72, "RPBE": -1.06}}, "rise_from_the_clean_face_eV": {"rev-vdW-DF2": -0.17, "r²SCAN+rVV10": -0.18, "optB88-vdW": -0.22, "RPBE": 0.16, "range": "0.38 eV, 208% of their mean size (0.05 eV without RPBE)", "signs": "differ, but only by RPBE's"}, "entrance": "PET-MAD pressed the molecule through the layer onto the slab and lifted it off in several ways, and DFT relaxed only the highest point of the lowest one or two, with the height of its centre held and springs that keep its bonds from stretching far, which can raise it. A point whose layer then moved by over 0.8 Å is passed over, so the easiest way in may be lower. It lay 4.4 Å from the slab, and at -0.45 eV against the free molecule in rev-vdW-DF2. So no clear barrier over the gas was seen, but the potential may hide one further in.", "in_rev-vdW-DF2": {"bonded": "Al to 2 Al and 2 Ni; H to 1 Ni", "bonded_on_the_clean_face": "Al to 2 Al and 2 Ni; H to 1 Ni", "bonds_to_the_slab_Å": {"Al1–Ni(s)": [2.5, 2.54], "Al1–Al(s)": [2.94, 2.98], "H10–Ni(s)": [1.55]}, "own_bonds_Å": {"Al1–C2": 2.0, "Al1–C6": 2.0, "Al1–H10": 1.94}, "bader_charge_e": 0.17, "bader_charges_e": {"Al1": 2.08, "C2": -0.69, "C6": -0.68}, "work_function_eV": {"the_layer_alone": 4.12, "with_it": 4.31}, "wavenumbers_cm-1": "70 105 119 148 152 172 182 204 226 417 543 552 585 617 630 702 777 1157 1164 1387 1389 1394 1400 1669 2897 2907 2966 2975 2981 2995", "to_the_nearest_spectators_Å": ["H9–H(l) 2.15", "H9–H(l) 2.41", "H10–H(l) 2.49"], "structure_Å": "Al1 0.00 0.00 1.73; C2 1.50 -0.65 2.89; H3 1.10 -1.04 3.84; H4 2.12 0.24 3.13; H5 2.19 -1.41 2.47; C6 -1.31 0.95 2.90; H7 -1.67 0.22 3.65; H8 -0.82 1.76 3.46; H9 -2.20 1.38 2.42; H10 -1.29 -1.32 1.15; Al(s) -1.74 1.03 -0.40; Al(s) 1.66 -1.41 -0.30; Ni(s) 0.76 0.93 -0.45; Ni(s) -0.85 -1.23 -0.32; H(l) -4.09 2.41 2.40; H(l) -2.05 3.67 1.68; H(l) -3.67 -1.29 1.87"}, "run_times": ["a search for a fragment's layers with the learned potential PET-MAD (128 atoms): 3,520 s on 16 vCPUs (AMD EPYC).", "anneals by molecular dynamics, and relaxations with a learned potential, and not DFT (84 atoms): 90 s on one shared H100.", "relaxations with a learned potential, and not DFT, 2 runs (84 to 94 atoms): 2 s each on one shared H100.", "rev-vdW-DF2 relaxation of a slab in our DFT code, 9 runs (84 to 94 atoms): 40 to 255 s each on 16 vCPUs (AMD EPYC, Intel Xeon).", "rev-vdW-DF2 single point on a slab in our DFT code, with a search for lower electronic states, 7 runs (84 to 94 atoms): 19 to 415 s each on 16 vCPUs (AMD EPYC, Intel Xeon).", "a search for a fragment's poses with the learned potential PET-MAD (74 atoms): 594 s on 16 vCPUs (AMD EPYC).", "a search for a fragment's poses among spectators with the learned potential PET-MAD (94 atoms): 973 s on 16 vCPUs (Intel Xeon).", "r²SCAN+rVV10 single point on a slab in our DFT code, with a search for lower electronic states, 4 runs (84 to 94 atoms): 84 to 148 s each on 16 vCPUs (AMD EPYC, Intel Xeon).", "optB88-vdW single point on a slab in our DFT code, with a search for lower electronic states, 4 runs (84 to 94 atoms): 34 to 166 s each on 16 vCPUs (AMD EPYC, Intel Xeon).", "RPBE single point on a slab in our DFT code, with a search for lower electronic states, 4 runs (84 to 94 atoms): 25 to 59 s each on 16 vCPUs (AMD EPYC, Intel Xeon).", "rev-vdW-DF2 force constants of an adsorbate by finite differences in our DFT code, 2 runs (94 atoms): 316 to 860 s each on 16 vCPUs (AMD EPYC, Intel Xeon).", "rev-vdW-DF2 relaxation with a molecule's height held in our DFT code, with the learned potential PET-MAD choosing the steps, 2 runs (94 atoms): 175 to 198 s each on 16 vCPUs (AMD EPYC, Intel Xeon)."]}